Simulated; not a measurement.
{"formula": "Na3Ca3AlSb4", "space_group": "P6_3mc", "property": "spin–orbit splittings at the band edges", "method": {"name": "r²SCAN with spin–orbit coupling", "program": "dft", "known_error": "In our tests on 11 semiconductors with no atom heavier than tellurium, r²SCAN's split-off energies were typically 5% under the measured ones (in Carrier and Wei, arXiv:cond-mat/0403409), while its gaps are usually too narrow, and its spin splittings have had only one test against measurement (Sakano et al., arXiv:1205.3005)."}, "notes": ["The bands, and so the gap, were made self-consistent with spin–orbit coupling, with no atom moved.", "The remaining notes are on the crystal's structure and ground state.", "Without spin–orbit coupling, a narrow gap in r²SCAN+rVV10 of a compound of Sb, Te, Hg or Tl can be too wide as well as too narrow."], "caution": "Some of these results are doubtful; see the notes after them.", "structure": {"cell": {"a": 9.974, "c": 7.578}, "sites": [["Na", "6c", 0.1409, 0.8591, 0], ["Ca", "6c", 0.4791, 0.5209, 0.3227], ["Al", "2b", "1/3", "2/3", 0.6973], ["Sb", "2b", "1/3", "2/3", 0.0556], ["Sb", "6c", 0.1874, 0.8126, 0.5913]], "relaxed_in": "r²SCAN+rVV10", "starting_structure": "a measured one from the Crystallography Open Database"}, "values": {"r²SCAN_gap_without_the_coupling_eV": 0.79, "r²SCAN_gap_with_the_coupling_eV": 0.69, "valence_top_at": "Γ", "conduction_bottom_at": "Γ", "valence_spin_splitting_meV": 0, "valence_spin_splitting_coefficient_α_eV_Å": 0.06, "conduction_spin_splitting_meV": 0, "conduction_spin_splitting_coefficient_α_eV_Å": 0.07}, "ground_state": {"method": "r²SCAN+rVV10", "program": "dft", "energy_above_hull_meV_per_atom": 0, "magnetic_order": "none"}, "notes_on_the_results": {"notes": ["Without the coupling, the valence edge at Γ has three levels within 451 meV. With it, the second pair of levels there lies 364 meV lower than the first, and the third 860 meV lower. The closest fit to one threefold level has a split-off energy of 593 meV. That doesn't count as a value, since levels so far apart may be unrelated, and fit by chance.", "Without the coupling, the conduction edge isn't a threefold level that lies clear of the other bands, so it gets no split-off energy.", "Spins at the valence edge: the band's two branches lie within 1 meV of each other. Near Γ they part by 2αk, with a linear coefficient α of 0.06 eV Å across [0 0 1] and next to nothing along it. The spins circle round the point at right angles to k, in Rashba's pattern. Their component along any one axis makes up at most 50% of their squared length, with each direction of k weighted by its splitting squared. Rashba's pattern makes up 100% of the spins' squared length, with the same weights.", "Spins at the conduction edge: the band's two branches lie within 1 meV of each other. Near Γ they part by 2αk, with a linear coefficient α of 0.07 eV Å across [0 0 1] and next to nothing along it. The spins circle round the point at right angles to k, in Rashba's pattern. Their component along any one axis makes up at most 50% of their squared length, with each direction of k weighted by its splitting squared. Rashba's pattern makes up 100% of the spins' squared length, with the same weights."]}, "run_times": {"this_property": ["r²SCAN single point, 2 runs (22 atoms): 29 s (3×3×3 k-mesh) and 35 s (80 k-points) on 4 vCPUs (AMD EPYC).", "r²SCAN single point with band energies (22 atoms, 4×4×4 k-mesh, bands at 40 k-points): 38 s on 16 vCPUs (AMD EPYC).", "r²SCAN single point with band energies (22 atoms, 4×4×4 k-mesh, bands at 3 k-points): 46 s on 4 vCPUs (AMD EPYC).", "r²SCAN+SOC single point with band energies (22 atoms, 36 k-points, with a search for the band edges over many further k-points): 2.3 min on 16 vCPUs (AMD EPYC).", "Together these used 54 vCPU-minutes."]}}